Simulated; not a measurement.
{"formula": "MgTi3N", "space_group": "Pm-3m", "property": "plasma frequency and Fermi velocity", "method": {"name": "r²SCAN", "program": "The DFT code and BoltzTraP2 26.3.1", "known_error": "In our tests on 28 metals, its plasma frequencies missed the measured ones by 13% in the median and were mostly too high, most of all in the magnets Fe and FeSn, at 1.7 and 2.6 times the measured."}, "notes": ["BoltzTraP2 interpolated the bands from 110 irreducible k-points. The sums over the Fermi surface are at 300 K, without spin–orbit coupling. The plasma frequency is Drude's, unscreened. All electrons are taken to have one mean free path λ, which isn't calculated. Correlations that make electrons heavier are left out."], "structure": {"cell": {"a": 4.178}, "sites": [["Mg", "1a", 0, 0, 0], ["Ti", "3c", 0, 0.5, 0.5], ["N", "1b", 0.5, 0.5, 0.5]], "relaxed_in": "r²SCAN", "starting_structure": "a calculated one from the Open Quantum Materials Database"}, "values": {"plasma_frequency_eV": 3.25, "rms_fermi_velocity_1e5_m_per_s": 3.18, "resistivity_times_mean_free_path_1e-16_ohm_m2": 14.9}, "ground_state": {"method": "r²SCAN", "program": "dft", "energy_above_hull_meV_per_atom": 97, "magnetic_order": "none"}, "notes_on_the_results": {"notes": ["On their own k-mesh, these sums have 0.58 states per eV and atom at the Fermi level."]}, "run_times": {"this_property": ["r²SCAN single point with band energies, 3 runs (5 atoms, 686 k-points): from 7 s (bands at 110 k-points) to 10 s (bands at 320 k-points) on 4 vCPUs (AMD EPYC), summing to 25 s.", "BoltzTraP2, band interpolation and Boltzmann transport, 2 runs (5 atoms, 5 bands): 3 s (56 irreducible k-points) and 4 s (110 irreducible k-points) on 4 vCPUs (AMD EPYC).", "Together these used 2.1 vCPU-minutes."]}}